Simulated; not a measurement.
{"material": "amorphous SiO₂/largely crystalline HfO₂ with an oxide layer of 75% Gd and 25% V", "family": "dipole layers between amorphous silica and largely crystalline hafnia", "design": {"dopant": "V", "codopant": "Gd", "share": 75}, "added_cations_1e14_per_cm2": {"Gd": 5.44, "V": 1.81}, "method": "Learned potentials made this structure. NEP89 quenched the two films, and PET-MAD relaxed them, and then, with every mass set to 25 u, melted the middle of the stack at 5000 K, held it at 3200 K for 4.5 ps, cooled it to 1400 K in 9 ps and then to 100 K, and relaxed it. r²SCAN in VASP at 420 eV (PAW, Γ point, dipole correction) then relaxed it for up to 12 steps, towards 0.12 eV/Å. Atoms tagged 0 stayed where the potentials put them, and those tagged 2 moved as one body. A threshold shift is the vacuum step of a blank, which is the same stack with a layer of HfO₂, less this stack's. The learned potential is poor for open 4f shells, so it melted Y in place of Gd, and only the DFT relaxation tells the two apart. There Gd is trivalent, with its 4f electrons held in the core, so their levels are left out of the gap. Our DFT code has no PAW file of Eu, Gd or Yb with 4f in the core, so VASP calculated these cells. The undoped ones are our DFT code's.", "check_against_measurements": "This method missed its check: for six elements, differences between mean shifts were 0.32 V off, where 0.25 was allowed and predicting no change gives 0.44. That supports a large change's direction, and not its size. The other quantities are unchecked. Measured with Gd alone, in other stacks: about −0.35 V from a cap of unknown dose, though +0.11 V without the gate's silicon overlayer (Caraveo-Frescas et al., Applied Physics Letters, 2012). No measured shift was compared for V.", "limits": "There is no silicon channel, gate metal or fixed charge, and the layer was put at the interface by hand. The potentials have no explicit long-range electrostatics. PET-MAD's energies favour large dipoles more than r²SCAN's do, so it probably exaggerates differences between layers. The slab's free faces can set its gap. The melt's height is fixed by an assumed volume for each oxide, which the added thickness mostly repeats.", "note": "This is one small glass. Its step scatters from glass to glass by 0.6 to 1.2 V, depending on the layer, so only the mean of many is a prediction. A state's shares are of its weight inside VASP's PAW spheres, and another division would give other shares.", "zero_of_the_shifts": "The blank only adds HfO₂ to HfO₂, which should shift nothing, yet its vacuum step lies 0.26 ± 0.05 V from that of the stack with no layer, for an unknown cause. So the zero of these shifts is unsure by about that much, and those from the blank were mostly more negative than the measured ones.", "threshold_shift_of_all_cells_V": {"mean": -0.349, "standard_error": 0.066, "cells": 128, "mean_from_the_stack_with_no_layer": -0.084}, "r2SCAN": {"vacuum_step_hafnia_less_silica_eV": -2.89, "slab_gap_eV": 1.895, "highest_filled_state_shares": {"Si": 0.01, "O": 0.98, "Hf": 0.0, "Gd": 0.01, "V": 0.0}, "lowest_empty_state_shares": {"Si": 0.01, "O": 0.16, "Hf": 0.04, "Gd": 0.02, "V": 0.78}, "threshold_shift_V": 0.585, "largest_force_left_eV_per_angstrom": 0.116, "dopants": {"Gd": {"effective_coordination_number": 5.19, "oxygen_bond_angstrom": 2.304, "share_of_its_oxygens_on_Si": 0.5, "share_of_its_oxygens_on_Hf": 0.54}, "V": {"effective_coordination_number": 3.92, "oxygen_bond_angstrom": 1.717, "share_of_its_oxygens_on_Si": 0.25, "share_of_its_oxygens_on_Hf": 0.38}}, "Si_O_Si_bridges": 41, "oxygens_on_one_Si": 14, "O_O_bonds": 0}, "structure_from_the_learned_potentials": {"cell_angstrom": [10.5, 10.5, 30.0], "elements": "Si O Si Si Si O O Si O O Si O O O O O Si O Si O O O O Si O Si Si O O O O Si O O O Si Si Si O O O Si Si Si Si O Si O O O O O O Si O O Si O O O O O O O O O Si O O Si O O Hf Hf O O O O Hf O Hf O O O O O O O Hf O O O O Hf Hf O O O Hf Hf O O Hf Hf O O O Hf O O O O O O O Hf Hf O Hf O O O O O O O O Hf O Hf O Hf Hf O O Hf O Hf O Hf O Hf Hf O O O O O O Gd Gd O Gd O O Gd O Gd O O O V O V O Gd", "tags": "0001010000011000011101010110001101000011101101101010110000110100111010112122212111221112112122221221222122112211222122111122111212112112212211111111111111111111111111", "positions_angstrom": [[4.517, 4.554, 6.429], [3.075, 4.313, 7.123], [4.161, 9.939, 6.446], [7.249, 7.17, 13.549], [8.043, 7.101, 6.512], [4.22, 0.593, 10.453], [4.951, 3.144, 5.773], [3.866, 0.668, 8.927], [1.1, 3.578, 8.789], [8.564, 9.489, 8.878], [5.426, 1.963, 6.79], [9.934, 0.079, 11.008], [10.406, 1.206, 13.315], [9.339, 2.092, 8.518], [1.422, 2.11, 6.682], [8.844, 5.83, 5.916], [1.598, 0.598, 7.263], [4.886, 10.279, 12.658], [6.528, 10.154, 12.592], [7.282, 9.96, 11.15], [9.036, 8.365, 6.574], [7.137, 4.029, 11.587], [6.899, 2.22, 7.355], [0.336, 8.677, 16.059], [2.257, 0.732, 8.741], [6.074, 5.183, 11.367], [8.751, 9.555, 10.488], [7.51, 6.721, 8.01], [4.508, 1.939, 8.144], [8.569, 0.456, 6.621], [1.408, 5.548, 14.624], [10.022, 7.642, 12.344], [5.689, 4.797, 7.536], [5.298, 2.559, 15.82], [2.621, 10.382, 6.227], [6.006, 6.187, 8.308], [9.541, 4.578, 6.631], [8.461, 1.982, 7.136], [4.553, 4.658, 11.711], [5.911, 5.927, 9.905], [9.166, 8.06, 11.026], [9.264, 9.726, 7.41], [3.577, 3.775, 12.615], [3.777, 3.13, 15.531], [1.624, 3.633, 7.236], [0.249, 8.988, 12.85], [0.457, 0.051, 12.36], [5.227, 0.574, 5.975], [6.39, 6.437, 12.432], [0.638, 4.596, 6.372], [2.039, 4.233, 12.38], [5.017, 7.252, 7.588], [9.519, 9.139, 15.31], [3.654, 0.644, 11.957], [9.304, 4.631, 8.265], [4.519, 5.859, 5.438], [5.155, 7.275, 5.961], [0.322, 10.137, 7.455], [0.585, 9.848, 17.221], [6.932, 8.791, 13.524], [6.736, 7.377, 5.577], [8.92, 5.314, 18.786], [4.384, 8.617, 5.54], [4.37, 9.854, 8.086], [9.817, 3.409, 10.716], [2.113, 0.125, 12.083], [0.912, 5.109, 13.119], [8.979, 3.137, 6.114], [4.75, 8.28, 15.047], [10.008, 3.449, 9.15], [3.719, 2.181, 12.423], [10.024, 4.342, 13.505], [3.669, 2.979, 23.042], [1.9, 6.566, 20.397], [8.912, 1.568, 22.556], [3.671, 1.607, 24.516], [1.922, 4.097, 22.739], [3.632, 2.422, 20.726], [0.17, 2.982, 23.037], [5.606, 5.348, 18.568], [5.577, 1.483, 20.435], [1.784, 5.213, 18.665], [5.417, 1.568, 22.556], [3.667, 6.866, 24.487], [3.923, 4.01, 14.189], [0.195, 7.977, 20.896], [7.216, 0.245, 20.64], [1.924, 9.354, 22.728], [5.432, 6.551, 20.402], [7.966, 1.597, 16.273], [7.169, 4.427, 24.56], [0.094, 0.252, 20.672], [3.666, 4.424, 24.562], [0.172, 8.237, 23.008], [5.417, 5.575, 24.125], [8.918, 4.094, 22.745], [8.964, 8.045, 19.001], [3.675, 9.663, 24.546], [8.922, 0.312, 24.133], [0.151, 9.296, 19.243], [5.417, 4.095, 22.75], [0.171, 4.427, 24.554], [7.172, 8.233, 23.012], [1.69, 5.587, 16.59], [0.168, 6.867, 24.48], [5.415, 6.822, 22.534], [0.202, 4.086, 16.767], [8.928, 6.622, 20.413], [5.426, 9.351, 22.73], [1.922, 6.826, 22.529], [8.92, 2.754, 18.875], [5.379, 7.857, 18.848], [7.166, 1.609, 24.517], [0.174, 9.664, 24.546], [0.171, 1.608, 24.507], [8.888, 1.37, 20.379], [3.673, 8.234, 23.009], [7.166, 6.867, 24.488], [7.242, 4.065, 19.103], [3.683, 5.462, 20.483], [1.838, 7.925, 18.914], [1.493, 2.458, 18.611], [8.913, 6.823, 22.53], [7.176, 9.664, 24.551], [0.169, 5.456, 20.607], [3.351, 4.217, 16.692], [0.149, 2.815, 20.847], [1.921, 5.575, 24.118], [8.9, 10.495, 18.818], [7.167, 2.981, 23.043], [7.164, 5.442, 20.623], [7.221, 9.268, 19.135], [8.919, 5.575, 24.12], [3.677, 8.012, 20.866], [7.129, 7.982, 20.819], [5.424, 0.313, 24.134], [1.925, 1.57, 22.554], [0.03, 4.07, 19.073], [8.922, 9.352, 22.728], [1.925, 0.313, 24.132], [5.646, 2.716, 18.859], [1.745, 1.521, 20.454], [3.635, 9.062, 19.072], [5.141, 10.377, 19.358], [7.744, 3.594, 14.456], [7.248, 0.804, 13.454], [2.233, 10.404, 19.478], [8.897, 7.003, 13.399], [6.91, 8.916, 17.113], [0.846, 1.718, 16.632], [5.811, 6.974, 16.816], [1.746, 8.718, 15.157], [3.784, 3.963, 18.879], [7.408, 4.241, 16.89], [3.622, 9.586, 17.065], [9.122, 5.275, 15.296], [0.591, 6.439, 12.223], [8.767, 2.756, 12.412], [3.368, 6.92, 16.728], [0.222, 7.09, 16.533], [7.151, 6.558, 15.07], [7.039, 2.934, 15.833], [2.627, 2.0, 15.612], [3.334, 8.448, 15.869], [7.224, 2.782, 20.877], [7.677, 10.058, 15.405]]}, "structure_after_r2SCAN": {"cell_angstrom": [10.5, 10.5, 30.0], "elements": "Si O Si Si Si O O Si O O Si O O O O O Si O Si O O O O Si O Si Si O O O O Si O O O Si Si Si O O O Si Si Si Si O Si O O O O O O Si O O Si O O O O O O O O O Si O O Si O O Hf Hf O O O O Hf O Hf O O O O O O O Hf O O O O Hf Hf O O O Hf Hf O O Hf Hf O O O Hf O O O O O O O Hf Hf O Hf O O O O O O O O Hf O Hf O Hf Hf O O Hf O Hf O Hf O Hf Hf O O O O O O Gd Gd O Gd O O Gd O Gd O O O V O V O Gd", "tags": "0001010000011000011101010110001101000011101101101010110000110100111010112122212111221112112122221221222122112211222122111122111212112112212211111111111111111111111111", "positions_angstrom": [[4.517, 4.554, 6.429], [3.075, 4.313, 7.123], [4.161, 9.939, 6.446], [7.167, 7.318, 13.496], [8.043, 7.101, 6.512], [4.197, 0.67, 10.46], [4.951, 3.144, 5.773], [3.866, 0.668, 8.927], [1.1, 3.578, 8.789], [8.564, 9.489, 8.878], [5.426, 1.963, 6.79], [9.85, 0.137, 11.046], [10.37, 1.222, 13.379], [9.339, 2.092, 8.518], [1.422, 2.11, 6.682], [8.844, 5.83, 5.916], [1.598, 0.598, 7.263], [4.814, 10.376, 12.646], [6.446, 10.281, 12.487], [7.192, 10.073, 11.05], [9.036, 8.365, 6.574], [7.063, 4.098, 11.586], [6.899, 2.22, 7.355], [0.253, 8.998, 15.984], [2.257, 0.732, 8.741], [6.006, 5.254, 11.357], [8.68, 9.626, 10.475], [7.51, 6.721, 8.01], [4.508, 1.939, 8.144], [8.569, 0.456, 6.621], [1.29, 5.751, 14.561], [9.944, 7.696, 12.305], [5.689, 4.797, 7.536], [5.197, 2.802, 15.857], [2.621, 10.382, 6.227], [6.006, 6.187, 8.308], [9.541, 4.578, 6.631], [8.461, 1.982, 7.136], [4.477, 4.734, 11.66], [5.884, 5.982, 9.902], [9.038, 8.127, 11.039], [9.264, 9.726, 7.41], [3.504, 3.867, 12.579], [3.691, 3.395, 15.515], [1.624, 3.633, 7.236], [0.233, 9.005, 12.805], [0.404, 0.096, 12.372], [5.227, 0.574, 5.975], [6.323, 6.511, 12.421], [0.638, 4.596, 6.372], [1.954, 4.298, 12.384], [5.017, 7.252, 7.588], [9.403, 9.339, 15.231], [3.584, 0.736, 11.94], [9.304, 4.631, 8.265], [4.519, 5.859, 5.438], [5.155, 7.275, 5.961], [0.322, 10.137, 7.455], [0.429, 10.17, 17.157], [6.89, 8.933, 13.408], [6.736, 7.377, 5.577], [8.802, 5.713, 18.721], [4.384, 8.617, 5.54], [4.37, 9.854, 8.086], [9.798, 3.45, 10.719], [2.047, 0.207, 12.055], [0.81, 5.174, 13.089], [8.979, 3.137, 6.114], [4.723, 8.716, 15.023], [10.008, 3.449, 9.15], [3.651, 2.269, 12.43], [9.956, 4.382, 13.553], [3.546, 3.396, 22.953], [1.784, 6.97, 20.316], [8.789, 1.985, 22.468], [3.548, 2.023, 24.427], [1.798, 4.514, 22.651], [3.514, 2.817, 20.658], [0.047, 3.399, 22.948], [5.511, 5.735, 18.537], [5.464, 1.884, 20.367], [1.671, 5.611, 18.584], [5.294, 1.985, 22.467], [3.544, 7.283, 24.398], [3.87, 4.187, 14.132], [0.07, 8.393, 20.823], [7.1, 0.673, 20.56], [1.801, 9.77, 22.639], [5.317, 6.956, 20.34], [7.955, 1.877, 16.159], [7.046, 4.844, 24.471], [-0.02, 0.677, 20.599], [3.543, 4.841, 24.473], [0.049, 8.653, 22.919], [5.294, 5.992, 24.037], [8.795, 4.51, 22.656], [8.849, 8.447, 18.938], [3.552, 10.079, 24.457], [8.799, 0.729, 24.045], [0.037, 9.702, 19.188], [5.294, 4.511, 22.661], [0.048, 4.844, 24.466], [7.049, 8.65, 22.923], [1.621, 5.916, 16.502], [0.045, 7.283, 24.391], [5.292, 7.238, 22.445], [0.091, 4.452, 16.748], [8.815, 7.022, 20.334], [5.303, 9.768, 22.642], [1.798, 7.243, 22.441], [8.807, 3.161, 18.832], [5.238, 8.257, 18.81], [7.043, 2.025, 24.428], [0.05, 10.081, 24.457], [0.048, 2.025, 24.418], [8.777, 1.78, 20.313], [3.55, 8.651, 22.921], [7.043, 7.284, 24.4], [7.139, 4.46, 19.058], [3.564, 5.889, 20.411], [1.732, 8.329, 18.86], [1.335, 2.834, 18.55], [8.79, 7.24, 22.442], [7.053, 10.08, 24.462], [0.057, 5.877, 20.514], [3.274, 4.561, 16.605], [0.039, 3.238, 20.786], [1.798, 5.992, 24.03], [8.792, 10.89, 18.784], [7.044, 3.397, 22.954], [7.057, 5.864, 20.562], [7.109, 9.674, 19.09], [8.796, 5.991, 24.032], [3.552, 8.423, 20.809], [7.009, 8.4, 20.752], [5.301, 0.729, 24.046], [1.802, 1.987, 22.466], [-0.079, 4.47, 18.993], [8.798, 9.768, 22.64], [1.802, 0.729, 24.043], [5.575, 3.099, 18.802], [1.617, 1.925, 20.373], [3.516, 9.472, 19.03], [5.01, 10.779, 19.327], [7.552, 3.866, 14.399], [7.167, 0.967, 13.311], [2.113, 10.802, 19.428], [8.823, 7.1, 13.4], [6.807, 9.275, 17.105], [0.647, 2.057, 16.51], [5.692, 7.328, 16.769], [1.658, 9.131, 15.08], [3.672, 4.339, 18.82], [7.338, 4.519, 16.868], [3.502, 9.951, 17.039], [9.036, 5.521, 15.272], [0.446, 6.445, 12.131], [8.674, 2.815, 12.394], [3.259, 7.28, 16.613], [0.225, 7.418, 16.464], [7.033, 6.808, 15.045], [6.939, 3.207, 15.814], [2.522, 2.29, 15.621], [3.25, 8.843, 15.792], [7.107, 3.198, 20.821], [7.566, 10.312, 15.309]]}, "run_times": ["melt and quench of 2 cells with the learned potential PET-MAD, 64 runs (166 atoms): 2,123 to 7,068 s each on 4 vCPUs (AMD EPYC, Intel Xeon).", "r²SCAN relaxation in VASP, 128 runs (166 atoms): 1,186 to 7,533 s each on 16 vCPUs (AMD EPYC, Intel Xeon).", "HSE06 single point in VASP, 4 runs (166 atoms): 1,596 to 2,105 s each on 16 vCPUs (AMD EPYC)."]}